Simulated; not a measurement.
{"formula": "Mo2FeB2", "space_group": "P4/mbm", "property": "electric field gradients and quadrupole couplings", "method": {"name": "r²SCAN", "program": "dft", "known_error": "In our tests on 74 crystals, none a known magnet or with a U, 83 quadrupole couplings lay typically 10% from the measured ones, but small ones can be far off, and in four salts with nearly degenerate d orbitals Fe's Mössbauer splittings were mostly 1.6 to 3 times too large."}, "notes": ["The gradients are for atoms at rest. Vzz is the tensor's principal value of largest size. A coupling is the size of eQVzz/h, for the isotope's tabulated quadrupole moment Q (Stone, IAEA, INDC(NDS)-0833, 2021).", "The gradients are those of the magnetic state, whose order, uneven filling of the orbitals or slight distortion can give a site a gradient or an asymmetry that the structure's symmetry forbids. Where it makes a site's atoms differ, the largest is given. An NQR line leaves out the hyperfine field of that order, which would split it.", "The remaining notes are on the crystal's structure and ground state.", "r²SCAN can give a metal moments that are too large, or that the real one lacks, and can choose the wrong order."], "caution": "Some of these results are doubtful; see the notes after them.", "structure": {"cell": {"a": 5.797, "c": 3.13}, "sites": [["Mo", "4g", 0.1775, 0.6775, 0], ["Fe", "2b", 0, 0, 0.5], ["B", "4h", 0.3889, 0.8889, 0.5]], "relaxed_in": "r²SCAN", "starting_structure": "a calculated one from the Materials Project"}, "values": {"sites": {"Mo": {"Vzz_1e21_V_per_m2": -1.31, "asymmetry": 0.89, "isotope": "95Mo", "quadrupole_coupling_size_MHz": 0.698, "highest_NQR_line_MHz": 0.188}, "Fe": {"Vzz_1e21_V_per_m2": -0.42, "asymmetry": 0.0}, "B": {"Vzz_1e21_V_per_m2": -0.26, "asymmetry": 0.22, "Vzz_axis": "along c", "isotope": "11B", "quadrupole_coupling_size_MHz": 0.257, "highest_NQR_line_MHz": 0.129}}}, "ground_state": {"method": "r²SCAN", "program": "dft", "energy_above_hull_meV_per_atom": 0, "magnetic_order": "antiferromagnetic"}, "notes_on_the_results": {"notes": ["By Löwdin's projections, B's p orbital along the axis of Vzz holds 0.91 electrons, and the two across it 0.89 each on average. These counts move charge from anions to cations, so they compare only between sites with like neighbours, and to about 0.03 electron. So small an imbalance says little about the gradient.", "At Mo and Fe, a coarser mesh of k-points may change the gradient by up to a quarter, or by 0.04 × 10²¹ V/m² where it is small.", "Where the asymmetry is near 1, Vzz's sign and axis say little.", "The remaining notes are on the crystal's structure and ground state.", "Learned potentials relaxed some other structures of this formula and put them higher, and DFT didn't calculate them, so one may still be lower."]}, "run_times": {"this_property": ["r²SCAN single point with electric field gradients, 2 runs (20 atoms, spin-polarised): 10 s (400 k-points) and 48 s (896 k-points) on 16 vCPUs.", "r²SCAN single point (20 atoms, 400 k-points, spin-polarised): 19 s on 16 vCPUs (AMD EPYC).", "Together these used 21 vCPU-minutes."]}}